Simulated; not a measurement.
{"material": "amorphous Si₆₃Ca₃₇ oxynitride with 40% N", "nominal_atomic_percent": {"Ca": 15.69, "N": 23.04, "O": 34.56, "Si": 26.71}, "how_its_cells_were_made": "The learned potential PET-MAD-S 1.6 cooled 6 melts of about 102 atoms (starting temperature 3800 to 4200 K) at 84 to 93 K/ps, with its pressure corrected to DFT's, to 45% of their starting temperature, and then to 300 K in a few ps. VASP, in r²SCAN+rVV10 without spin, then relaxed each glass's atoms and volume at 0 K. Springs kept the hot anions from pairing. So fast a quench leaves more disorder than a real glass has, and the composition may really crystallise or unmix.", "cells": 6, "density": {"method": "The volume that VASP's r²SCAN+rVV10 gave after the learned potential's quench.", "known_error": "It was 4% from the measured density (root mean square) in 45 oxide glasses and dense films.", "g_per_cm3": 2.84}, "thermal_conductivity": {"method": "Calculated by the harmonic theory of Allen and Feldman, in r²SCAN+rVV10 without spin, by our plane-wave PAW DFT code. That relaxed each cell's atoms again at its volume, to 0.003 eV/Å, and found its force constants by perturbation theory, at 500 eV and Γ. They were interpolated to 4×4×4 wavevectors, with the long-ranged forces of the Born charges. A mode's diffusivity sums its couplings to the others by the heat flux, and we gave that sum's delta function a Gaussian's standard deviation of 1.3 to 1.4 meV, which is four spacings of the lower half of the modes. The modes have Bose–Einstein statistics, and the structure is frozen at every temperature. Anharmonicity, the long free paths of sound waves, any electrons' heat and a film's interfaces are left out.", "known_error": "It usually reads low, and it failed its check on films. For about 55 bulk oxide glasses at room temperature, it gave a median 0.8 of the measured value, and 0.65 to 1.1 for eight in ten. About a quarter of those were measured as diffusivities, which we multiplied by our own heat capacities. For 19 oxide and nitride films the median was 0.8 too, but that range was 0.5 to 1.6, and it predicted the changes between one laboratory's films no better than assuming none. In–Zn and In–Ga–Zn oxides read 0.45 to 0.75, and no oxide of Hf or Zr could be checked. Other temperatures are nearly unchecked, and the cold values can be much lower still, as Si₃N₄'s was at 100 K.", "numerical_tests": "In tests on three to fourteen oxide cells each, other k-points, a higher cutoff or HSE06 moved the value at 300 K by under 2%. Twice the atoms moved Al₂O₃'s by 2%, and SiO₂'s by −1 ± 8%. VASP's force constants, with our own sum, agreed within 3% in two cells.", "at_300_k_w_per_m_k": 0.907, "its_standard_error_over_the_cells": 0.02, "by_cell_at_300_k_w_per_m_k": {"1": 0.913, "2": 0.928, "3": 0.829, "4": 0.922, "5": 0.921, "6": 0.927}, "thermal_diffusivity_at_300_k_mm2_per_s": 0.448, "by_temperature_w_per_m_k": {"100 K": 0.45, "150 K": 0.632, "200 K": 0.756, "250 K": 0.843, "300 K": 0.907, "400 K": 0.991, "500 K": 1.04, "600 K": 1.07}}, "minimum_thermal_conductivity": {"method": "Cahill and Pohl's formula, for comparison, with the speeds of sound from Voigt's averages of VASP's r²SCAN+rVV10 elastic constants. For those a learned potential proposed how the ions follow a strain.", "known_error": "For about 75 oxides and nitrides, the value at 300 K was a median 1.0 times the measured one, and 0.7 to 1.6 for eight in ten. Such cells' Young's moduli average about a fifth under the measured ones, so the speeds are probably a tenth low.", "longitudinal_and_transverse_speeds_km_per_s": [6.81, 3.75], "at_300_k_w_per_m_k": 1.2, "at_high_temperature_w_per_m_k": 1.4}, "thermodynamics": {"method": "Our harmonic sums over the same r²SCAN+rVV10 modes of our DFT code, at constant volume.", "known_error": "They weren't checked against measurements. They leave out anharmonicity, expansion, the glass transition and the configurational entropy.", "heat_capacity_j_per_g_k": {"100 K": 0.257, "150 K": 0.407, "200 K": 0.531, "250 K": 0.631, "300 K": 0.712, "400 K": 0.83, "500 K": 0.907, "600 K": 0.957}, "vibrational_entropy_at_300_k_j_per_k_and_mole_of_atoms": 15.2, "zero_point_energy_mev_per_atom": 92.4}, "vibrations": {"method": "Our sums over the same harmonic r²SCAN+rVV10 modes and Allen–Feldman diffusivities of our DFT code, with the cells pooled. A participation ratio is 1 where all atoms share a mode's energy equally.", "known_error": "They weren't checked against measurements. In four cells of various glasses, VASP's wavenumbers agreed within about 5 cm⁻¹ (root mean square). So small a cell describes the lowest band poorly, and overstates a localised mode's participation ratio.", "columns": ["per cent of the modes", "their mean diffusivity in mm²/s", "per cent of the conductivity at 300 K", "their mean participation ratio at Γ", "per cent of the infrared intensity at Γ, by the Born charges of every cell"], "by_wavenumber_per_cm": {"0 to 100": [4.8, 0.928, 15.2, 0.28, 0.7], "100 to 200": [14.4, 0.618, 29.6, 0.33, 3.1], "200 to 300": [15.1, 0.494, 23.0, 0.41, 5.2], "300 to 400": [13.0, 0.39, 14.0, 0.45, 5.8], "400 to 500": [11.7, 0.323, 9.1, 0.41, 9.1], "500 to 600": [7.6, 0.222, 3.5, 0.34, 4.9], "600 to 700": [5.6, 0.177, 1.6, 0.25, 4.7], "700 to 800": [6.1, 0.15, 1.2, 0.22, 10.0], "800 to 900": [6.3, 0.16, 1.0, 0.16, 18.3], "900 to 1000": [6.8, 0.191, 1.0, 0.17, 20.0], "1000 to 1100": [5.4, 0.209, 0.7, 0.13, 11.3], "1100 to 1200": [2.7, 0.138, 0.2, 0.06, 5.4], "1200 to 1300": [0.5, 0.078, 0.0, 0.02, 1.5]}}, "dielectric_response": {"method": "Perturbation theory in r²SCAN+rVV10 by our DFT code, on a shifted 2×2×2 mesh, with the ions' part from the harmonic modes at Γ. One soft mode can dominate that part in a cell, so these are medians over every cell.", "known_error": "These weren't themselves checked against measurements. In 356 oxide cells both constants were a median 2% above those of a method in VASP, whose static constant erred by about 25% against measured oxides. That one was 1.6 to 1.8 times too high for five of nine films with much La or Zr, and only 0.4 to 0.6 of the four highest measured constants, those of Nb₂O₅, SrTa₂O₆, LaLuO₃ and a bismuth borate.", "electronic_dielectric_constant": 3.17, "static_dielectric_constant": 9.31, "mean_born_charges_e": {"Ca": 2.39, "N": -2.24, "O": -1.93, "Si": 3.04}}, "run_times": ["r²SCAN+rVV10 relaxation, perturbation theory with a field and Allen–Feldman sums in our DFT code, 6 runs (97 to 104 atoms): 376 to 593 s each on 16 vCPUs (AMD EPYC)."]}